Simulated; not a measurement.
{"formula": "VMoO5", "space_group": "P4/n", "property": "phonon spectrum", "method": {"name": "harmonic phonons by finite displacements in r²SCAN+U+rVV10", "program": "The DFT code for the forces and phonopy 4.13 for the interpolation, with our own scripts for the force constants and sums", "known_error": "In our tests of r²SCAN on magnetic insulators, mostly with a U, the highest optical frequency at Γ, without any longitudinal shift, was typically 1% from the measured one and at worst 35% (17 crystals), and the entropy, which lacks the spins' part, up to 22% too low (4)."}, "notes": ["The force constants are from frozen waves at 6 distinct wavevectors, on a superlattice that is at least 8 Å across.", "The LO–TO splitting is from Born charges and ε∞ found by perturbation theory with PBEsol+U, on the crystal as relaxed in PBEsol+U, so the longitudinal modes and the highest frequency are less sure than the rest.", "The optical frequencies at Γ are without the shift of the longitudinal modes.", "The sums over the modes are given whether or not the crystal survives to each temperature, and leave out anharmonicity, thermal expansion and the spins' part.", "An instability between the calculated wavevectors could be missed, as could a weak one to a uniform strain.", "The Debye temperature is that of a Debye spectrum with the same mean frequency, and can lie far from the usual one, which rests on the sound waves.", "The dispersion's lines are in the reciprocal axes of the conventional cell, and run from Γ up to the wave that doubles the primitive cell. A point with * is interpolated, which is least sure for the lowest branches, and can make a real mode imaginary. At ζ = 0 the longitudinal modes have their shift for that direction. On a superlattice under 10 Å across, a low mode with * can be off by half or more, as one was in our test of HfVGe. Here the interpolation may well make the lowest modes too soft.", "Wavevectors q are in the reciprocal axes of the conventional cell.", "The remaining notes are on the crystal's structure and ground state.", "A real form can lie above another if it is made at high pressure or temperature. DFT can also misrank two forms, as r²SCAN puts rutile above anatase, and hcp Co above bcc.", "r²SCAN+U+rVV10 can choose the wrong magnetic order, or give one to a crystal that really has none.", "A U can give moments to a compound with one d electron that really has none, as it does the metal SrVO₃, and VO₂, whose ions really pair."], "caution": "Some of these results are doubtful; see the notes after them.", "structure": {"origin_choice": 2, "cell": {"a": 6.552, "c": 4.127}, "sites": [["V", "2c", 0.25, 0.25, 0.3434], ["Mo", "2a", 0.25, 0.75, 0], ["O", "2c", 0.25, 0.25, 0.7325], ["O", "8g", 0.0367, 0.6911, 0.7563]], "relaxed_in": "r²SCAN+U+rVV10 (U = 1 eV on V and 2.7 eV on Mo)", "starting_structure": "a measured one from the Crystallography Open Database"}, "values": {"has_imaginary_modes": false, "highest_frequency_cm-1": 1035, "optical_frequencies_at_gamma_cm-1": [118, 118, 126, 150, 185, 185, 212, 212, 230, 236, 246, 246, 252, 252, 281, 285, 313, 313, 313, 313, 315, 368, 394, 402, 404, 404, 404, 421, 421, 816, 816, 826, 835, 835, 906, 927, 949, 951, 962], "highest_longitudinal_frequency_at_gamma_cm-1": 1006, "frequencies_at_zone_boundary_cm-1": {"Z": [66, 66, 100, 102, 102, 134, 134, 138, 146, 172, 172, 205, 241, 243, 243, 249, 249, 282, 284, 317, 317, 324, 340, 349, 349, 361, 396, 415, 415, 418, 423, 423, 816, 816, 817, 817, 834, 930, 948, 960, 1025, 1035], "X": [74, 74, 78, 78, 145, 145, 154, 154, 189, 189, 221, 221, 246, 246, 256, 256, 274, 274, 288, 288, 309, 309, 343, 343, 367, 367, 388, 388, 417, 417, 454, 454, 820, 820, 830, 830, 925, 925, 952, 952, 960, 960], "R": [82, 82, 93, 93, 122, 122, 133, 133, 182, 182, 204, 204, 231, 231, 261, 261, 273, 273, 284, 284, 310, 310, 347, 347, 363, 363, 385, 385, 419, 419, 446, 446, 816, 816, 826, 826, 888, 888, 952, 952, 1029, 1029], "A": [84, 84, 90, 90, 104, 104, 173, 173, 206, 206, 221, 221, 236, 236, 250, 250, 259, 259, 264, 264, 311, 311, 353, 353, 364, 364, 390, 390, 415, 415, 456, 456, 819, 819, 834, 834, 890, 890, 946, 946, 1030, 1030], "M": [90, 90, 122, 122, 125, 125, 157, 157, 196, 196, 215, 215, 244, 244, 254, 254, 286, 286, 288, 288, 316, 316, 349, 349, 352, 352, 374, 374, 424, 424, 473, 473, 815, 815, 826, 826, 928, 928, 952, 952, 968, 968]}, "dispersion_cm-1": {"(ζ, 0, 0)": {"ζ = 0": [0, 0, 0, 118, 118, 126, 150, 185, 185, 212, 212, 230, 236, 246, 246, 252, 253, 281, 285, 313, 313, 313, 315, 323, 368, 394, 402, 404, 404, 421, 421, 463, 816, 826, 835, 835, 906, 927, 949, 951, 953, 962], "ζ = 1/4*": [39, 39, 62, 107, 127, 144, 146, 175, 180, 201, 218, 229, 237, 247, 251, 251, 264, 273, 290, 302, 310, 316, 327, 332, 365, 383, 393, 395, 412, 420, 436, 461, 816, 827, 829, 833, 915, 927, 950, 952, 953, 964], "ζ = 1/2": [74, 74, 78, 78, 145, 145, 154, 154, 189, 189, 221, 221, 246, 246, 256, 256, 274, 274, 288, 288, 309, 309, 343, 343, 367, 367, 388, 388, 417, 417, 454, 454, 820, 820, 830, 830, 925, 925, 952, 952, 960, 960]}, "(ζ, ζ, 0)": {"ζ = 0": [0, 0, 0, 118, 118, 126, 150, 185, 185, 212, 212, 230, 236, 246, 246, 252, 253, 281, 285, 313, 313, 313, 315, 323, 368, 394, 402, 404, 404, 421, 421, 463, 816, 826, 835, 835, 906, 927, 949, 951, 953, 962], "ζ = 1/4*": [53, 59, 87, 125, 127, 138, 141, 166, 184, 198, 220, 223, 240, 246, 252, 254, 271, 279, 292, 296, 304, 317, 336, 336, 362, 377, 383, 383, 417, 423, 449, 467, 819, 823, 825, 831, 921, 927, 950, 951, 957, 966], "ζ = 1/2": [90, 90, 122, 122, 125, 125, 157, 157, 196, 196, 215, 215, 244, 244, 254, 254, 286, 286, 288, 288, 316, 316, 349, 349, 352, 352, 374, 374, 424, 424, 473, 473, 815, 815, 826, 826, 928, 928, 952, 952, 968, 968]}, "(0, 0, ζ)": {"ζ = 0": [0, 0, 0, 118, 118, 126, 150, 185, 185, 212, 212, 230, 236, 246, 246, 252, 252, 281, 294, 313, 313, 313, 313, 315, 368, 394, 404, 404, 404, 415, 421, 421, 816, 816, 826, 835, 835, 927, 949, 949, 962, 1006], "ζ = 1/4*": [53, 53, 68, 121, 121, 135, 136, 144, 144, 193, 193, 226, 232, 232, 235, 265, 265, 284, 286, 310, 310, 313, 337, 337, 365, 369, 400, 409, 409, 420, 422, 422, 814, 814, 828, 828, 829, 928, 948, 961, 989, 1021], "ζ = 1/2": [66, 66, 100, 102, 102, 134, 134, 138, 146, 172, 172, 205, 241, 243, 243, 249, 249, 282, 284, 317, 317, 324, 340, 349, 349, 361, 396, 415, 415, 418, 423, 423, 816, 816, 817, 817, 834, 930, 948, 960, 1025, 1035]}}, "density_of_states": {"bin_width_cm-1": 100, "percent_of_modes": [7, 16, 24, 19, 10, 0, 0, 0, 12, 10, 2]}, "mean_frequency_cm-1": 412, "mean_frequency_by_element_cm-1": {"V": 336, "Mo": 301, "O": 450}, "debye_temperature_of_the_mean_frequency_K": 791, "widest_gap_cm-1": 341, "branch_groups": [{"branches": 32, "range_cm-1": [0, 473], "kinetic_energy_percent": {"O": 67, "V": 17, "Mo": 15}}, {"branches": 6, "range_cm-1": [814, 930], "kinetic_energy_percent": {"O": 81, "Mo": 16}}, {"branches": 4, "range_cm-1": [945, 1035], "kinetic_energy_percent": {"O": 89}}], "zero_point_energy_meV_per_atom": 76.7, "vibrational_free_energy_meV_per_atom": {"50 K": 76, "100 K": 75, "200 K": 66, "298 K": 50, "600 K": -34, "1000 K": -198}, "vibrational_entropy_J_per_K_mol_atoms": {"50 K": 1.4, "100 K": 4.8, "200 K": 12.5, "298 K": 19.0, "600 K": 33.2, "1000 K": 45.1}, "isochoric_heat_capacity_J_per_K_mol_atoms": {"50 K": 2.7, "100 K": 7.7, "200 K": 14.4, "298 K": 17.9, "600 K": 22.4, "1000 K": 23.9}, "isochoric_specific_heat_at_298_K_J_per_g_K": 0.553, "mean_on_site_force_constant_N_per_m": {"V": 500, "Mo": 940, "O": 274}, "rms_displacement_along_one_axis_at_298_K_Å": null, "rms_displacement_along_one_axis_at_0_K_Å": null, "rms_displacement_by_axis_at_298_K_Å": null}, "ground_state": {"method": "r²SCAN+U+rVV10", "program": "dft", "energy_above_hull_meV_per_atom": 21, "magnetic_order": "antiferromagnetic"}, "notes_on_the_results": {"notes": ["No mode is imaginary at the wavevectors that were calculated. Between them the interpolation dips to 11i cm⁻¹ in a few modes, which is probably its own error. Calculated directly at q = (1/8, 1/8, 1/8), where it gave 11i, the lowest mode is 28 cm⁻¹.", "The zone's boundary is listed only where a wave doubles the cell. The softest mode there has 50% of its kinetic energy on Mo, 34% on O and 16% on V, and moves the atoms mostly perpendicular to c.", "The displacements are unsettled and may be far off, and the sums at 50 to 200 K are less sure than the rest, since they rest on the longest waves, which the interpolation makes too soft.", "The forces are those of its calculated antiferromagnetic order at 0 K.", "The remaining notes are on the crystal's structure and ground state.", "The crystal lies 21 meV per atom above another structure of this formula, one from our own calculations in space group P4/n too but with its atoms arranged differently."]}, "run_times": {"this_property": ["r²SCAN+U+rVV10 single point (14 atoms, 128 k-points, spin-polarised): 33 s on 4 vCPUs (AMD EPYC).", "r²SCAN+U+rVV10 single point, 73 runs (spin-polarised): from 20 s (14 atoms, 128 k-points) to 3.9 min (112 atoms, 16 k-points) on 16 vCPUs, summing to 1.7 h.", "PBEsol+U single point, 4 runs (14 atoms, spin-polarised): from 7 s (24 k-points, light settings) to 10 s (48 k-points) on 4 vCPUs (AMD EPYC), summing to 33 s.", "PBEsol+U search for the lowest filling of the orbitals, 2 runs (14 atoms, 16 k-points, spin-polarised, light settings): 4 to 5 s each on 4 vCPUs (AMD EPYC).", "PBEsol+U relaxation, 2 runs (14 atoms, 48 k-points, spin-polarised): 24 s (8 steps) and 24 s (5 steps) on 4 vCPUs (AMD EPYC).", "PBEsol+U relaxation (14 atoms, 192 k-points, spin-polarised, 2 steps): 12 s on 16 vCPUs (AMD EPYC).", "PBEsol+U single point with band energies (14 atoms, 192 k-points, bands at 70 k-points, spin-polarised): 16 s on 16 vCPUs (AMD EPYC).", "PBEsol+U single point with band energies, 2 runs (14 atoms, 192 k-points, spin-polarised): 22 s (bands at 6 k-points) and 27 s (bands at 16 k-points) on 4 vCPUs (AMD EPYC).", "PBEsol+U DFPT permittivity and Born charges with their ground state (14 atoms, 72 k-points, 288-point k-mesh for the field's response in a reduced basis, spin-polarised): 2.1 min on 16 vCPUs (AMD EPYC).", "phonopy, phonon spectrum and thermal properties from given force constants (14 atoms): 3 s on 4 vCPUs (AMD EPYC).", "phonopy, phonon density of states from given force constants (14 atoms): 2 s on 4 vCPUs (AMD EPYC).", "phonopy, phonon dispersion from given force constants (14 atoms): 1 s on 4 vCPUs (AMD EPYC).", "Together these used 28 vCPU-hours."]}}